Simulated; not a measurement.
{"series": "Capture at the (-2/-3) level of defects on a site of Zr in monoclinic ZrO₂", "what_changes": "the atom that is put in", "about": "These values are gathered from the members' own records, and the series may have further members that aren't given here. A pair of members is compared in the methods that have both. The methods disagree on it if two put it in opposite orders, each by more than any stated margin, and it's otherwise too close to tell if one is within that margin. Signs are counted likewise. A percentage is null where the mean size is within the margin. Agreement between methods doesn't show that they're right.", "quantities": [{"quantity": "the level above the valence band, in eV", "methods_and_checks": ["DFT, in supercells of 120 to 224 sites, with the screened hybrid HSE06, r²SCAN with 1/ε∞ of exact exchange (DD-r²SCAN), the middle-range hybrid HISS and plain r²SCAN. Each has its own band edges and its own curves, along the line between the two charges' minima. A small v is a vacancy. HSE06's levels passed their lab check, missing 55 measured ones, mostly in Si, Ge and GaN, by 0.13 eV on average (10% of the gap), while HISS's and r²SCAN's failed it. HSE06's differences within a host missed by 0.14 eV, nearly their own mean size, its only three in oxides were about 0.4 eV too shallow, and no gate oxide or silicon nitride was checked."], "members": [{"member": "Li_Zr", "note": "-2 is never the stable charge.", "HSE06": 1.32, "DD-r²SCAN": 1.76, "HISS": 1.93, "r²SCAN": 0.61}, {"member": "Ni_Zr", "note": "Its own record has further notes. It's outside the gap in r²SCAN.", "HSE06": 5.13, "DD-r²SCAN": 5.9, "HISS": 5.82, "r²SCAN": 4.25}, {"member": "Cu_Zr", "HSE06": 4.14, "DD-r²SCAN": 4.71, "HISS": 4.76, "r²SCAN": 3.31}, {"member": "As_Zr", "note": "-2 is never the stable charge. Its own record has further notes. The search for starts, in HSE06 or r²SCAN, met a state well under its own lowest As_Zr(-3), at this charge or another, in which the host had rearranged further or another defect had formed. That state wasn't taken as a start.", "HSE06": 4.86, "DD-r²SCAN": 5.33, "HISS": 5.64, "r²SCAN": 4.04}, {"member": "Tc_Zr", "note": "-3 is never the stable charge. Its own record has further notes. It's outside the gap in r²SCAN.", "HSE06": 4.99, "DD-r²SCAN": 5.45, "HISS": 5.98, "r²SCAN": 4.26}, {"member": "Ru_Zr", "note": "-3 is never the stable charge. Its own record has further notes. It's outside the gap in r²SCAN.", "HSE06": 4.93, "DD-r²SCAN": 5.37, "HISS": 5.87, "r²SCAN": 4.18}, {"member": "Rh_Zr", "note": "-2 is never the stable charge.", "HSE06": 4.0, "DD-r²SCAN": 4.52, "HISS": 4.86, "r²SCAN": 3.16}, {"member": "Pd_Zr", "HSE06": 4.2, "DD-r²SCAN": 4.48, "HISS": 4.77, "r²SCAN": 3.5}, {"member": "Ag_Zr", "HSE06": 2.78, "DD-r²SCAN": 3.17, "HISS": 3.33, "r²SCAN": 2.22}, {"member": "Re_Zr", "note": "-2 is never the stable charge. -3 is never the stable charge. Its own record has further notes.", "HSE06": 4.83, "DD-r²SCAN": 5.26, "HISS": 5.72, "r²SCAN": 3.86}, {"member": "Ir_Zr", "note": "-2 is never the stable charge.", "HSE06": 3.92, "DD-r²SCAN": 4.4, "HISS": 4.77, "r²SCAN": 3.12}, {"member": "Pt_Zr", "note": "-3 is never the stable charge. It's outside the gap in r²SCAN.", "HSE06": 5.04, "DD-r²SCAN": 5.39, "HISS": 5.79, "r²SCAN": 4.23}], "agreement": {"margin": 0.03, "all methods": {"on_each_member's_sign": {"agree": 12, "disagree": 0}, "on_each_pair's_order": {"agree": 55, "disagree": 8, "too_close_to_tell": 3}}, "DD-r²SCAN against HSE06": {"on_each_member's_sign": {"agree": 12, "disagree": 0}, "on_each_pair's_order": {"agree": 61, "disagree": 3, "too_close_to_tell": 2}, "mean_difference": 0.467, "mean_absolute_difference_as_percent_of_the_mean_size": 11.2, "mean_absolute_difference_in_changes_between_members_as_percent_of_their_mean_size": 11.2}, "HISS against HSE06": {"on_each_member's_sign": {"agree": 12, "disagree": 0}, "on_each_pair's_order": {"agree": 55, "disagree": 6, "too_close_to_tell": 5}, "mean_difference": 0.758, "mean_absolute_difference_as_percent_of_the_mean_size": 18.1, "mean_absolute_difference_in_changes_between_members_as_percent_of_their_mean_size": 15.3}, "r²SCAN against HSE06": {"on_each_member's_sign": {"agree": 12, "disagree": 0}, "on_each_pair's_order": {"agree": 62, "disagree": 0, "too_close_to_tell": 4}, "mean_difference": -0.783, "mean_absolute_difference_as_percent_of_the_mean_size": 18.7, "mean_absolute_difference_in_changes_between_members_as_percent_of_their_mean_size": 10.1}}}, {"quantity": "the mean of the two charges' relaxation energies, in eV", "methods_and_checks": ["DFT, in supercells of 120 to 224 sites, with the screened hybrid HSE06, r²SCAN with 1/ε∞ of exact exchange (DD-r²SCAN), the middle-range hybrid HISS and plain r²SCAN. Each has its own band edges and its own curves, along the line between the two charges' minima. A small v is a vacancy. These missed their lab check: 20 in HSE06, mostly in GaN, were too large by 0.17 eV on average (53% of their mean), as an offset and not a factor, though changes within a host were good to 28%."], "members": [{"member": "Li_Zr", "note": "-2 is never the stable charge. HSE06's, DD-r²SCAN's and r²SCAN's rest on an extended curve.", "HSE06": 1.39, "HISS": 1.64, "r²SCAN": 1.02}, {"member": "Ni_Zr", "note": "Its own record has further notes. HSE06's, DD-r²SCAN's, HISS's and r²SCAN's rest on an extended curve.", "HSE06": 1.51, "DD-r²SCAN": 1.55, "HISS": 1.49}, {"member": "Cu_Zr", "HSE06": 1.1, "DD-r²SCAN": 1.1, "HISS": 1.2, "r²SCAN": 0.94}, {"member": "As_Zr", "note": "-2 is never the stable charge. Its own record has further notes. r²SCAN's rests on an extended curve.", "HSE06": 1.11, "DD-r²SCAN": 1.16, "HISS": 1.24, "r²SCAN": 0.98}, {"member": "Tc_Zr", "note": "-3 is never the stable charge. Its own record has further notes. HSE06's, DD-r²SCAN's and r²SCAN's rest on an extended curve.", "HISS": 1.84}, {"member": "Ru_Zr", "note": "-3 is never the stable charge. Its own record has further notes. HSE06's, DD-r²SCAN's, HISS's and r²SCAN's rest on an extended curve."}, {"member": "Rh_Zr", "note": "-2 is never the stable charge.", "HSE06": 0.89, "DD-r²SCAN": 0.92, "HISS": 0.96}, {"member": "Pd_Zr", "HSE06": 1.28, "DD-r²SCAN": 1.33, "r²SCAN": 1.07}, {"member": "Ag_Zr", "HSE06": 1.19, "DD-r²SCAN": 1.21, "HISS": 1.31, "r²SCAN": 1.01}, {"member": "Re_Zr", "note": "-2 is never the stable charge. -3 is never the stable charge. Its own record has further notes.", "DD-r²SCAN": 1.08}, {"member": "Ir_Zr", "note": "-2 is never the stable charge.", "HSE06": 0.88, "DD-r²SCAN": 0.93, "r²SCAN": 0.76}, {"member": "Pt_Zr", "note": "-3 is never the stable charge. HSE06's, DD-r²SCAN's, HISS's and r²SCAN's rest on an extended curve.", "HSE06": 1.4, "DD-r²SCAN": 1.48, "HISS": 1.59, "r²SCAN": 1.26}]}, {"quantity": "the classical barrier to capturing an electron, in eV, where the level is in the gap and the curves give one under 2.5", "methods_and_checks": ["DFT, in supercells of 120 to 224 sites, with the screened hybrid HSE06, r²SCAN with 1/ε∞ of exact exchange (DD-r²SCAN), the middle-range hybrid HISS and plain r²SCAN. Each has its own band edges and its own curves, along the line between the two charges' minima. A small v is a vacancy. These missed their lab check: half of 16 in HSE06 were 0.12 to 2.3 eV where the measured activation energy is under 0.09, so a high one doesn't show that the real capture is slow."], "members": [{"member": "Li_Zr", "note": "-2 is never the stable charge."}, {"member": "Ni_Zr", "note": "Its own record has further notes."}, {"member": "Cu_Zr", "HSE06": 0.0, "DD-r²SCAN": 0.01, "HISS": 0.01, "r²SCAN": 0.0}, {"member": "As_Zr", "note": "-2 is never the stable charge. Its own record has further notes.", "DD-r²SCAN": 0.06}, {"member": "Tc_Zr", "note": "-3 is never the stable charge. Its own record has further notes."}, {"member": "Ru_Zr", "note": "-3 is never the stable charge. Its own record has further notes. DD-r²SCAN's rests on an extended curve."}, {"member": "Rh_Zr", "note": "-2 is never the stable charge.", "HSE06": 0.06, "HISS": 0.04, "r²SCAN": 0.02}, {"member": "Pd_Zr", "note": "DD-r²SCAN's rests on an extended curve.", "HSE06": 0.01, "DD-r²SCAN": 0.01, "HISS": 0.0, "r²SCAN": 0.04}, {"member": "Ag_Zr"}, {"member": "Re_Zr", "note": "-2 is never the stable charge. -3 is never the stable charge. Its own record has further notes."}, {"member": "Ir_Zr", "note": "-2 is never the stable charge.", "HSE06": 0.06, "HISS": 0.02, "r²SCAN": 0.03}, {"member": "Pt_Zr", "note": "-3 is never the stable charge. DD-r²SCAN's rests on an extended curve."}]}, {"quantity": "the classical barrier to capturing a hole, in eV, where the level is in the gap and the curves give one under 2.5", "methods_and_checks": ["DFT, in supercells of 120 to 224 sites, with the screened hybrid HSE06, r²SCAN with 1/ε∞ of exact exchange (DD-r²SCAN), the middle-range hybrid HISS and plain r²SCAN. Each has its own band edges and its own curves, along the line between the two charges' minima. A small v is a vacancy. These missed their lab check: half of 16 in HSE06 were 0.12 to 2.3 eV where the measured activation energy is under 0.09, so a high one doesn't show that the real capture is slow."], "members": [{"member": "Li_Zr", "note": "-2 is never the stable charge. HSE06's, DD-r²SCAN's, HISS's and r²SCAN's rest on an extended curve.", "HSE06": 0.0, "DD-r²SCAN": 0.02, "HISS": 0.02, "r²SCAN": 0.01}, {"member": "Ni_Zr", "note": "Its own record has further notes. HSE06's is over 2.5."}, {"member": "Cu_Zr", "note": "HSE06's is over 2.5. r²SCAN's rests on an extended curve."}, {"member": "As_Zr", "note": "-2 is never the stable charge. Its own record has further notes. HSE06's is over 2.5."}, {"member": "Tc_Zr", "note": "-3 is never the stable charge. Its own record has further notes. HSE06's is not found, as too few points count."}, {"member": "Ru_Zr", "note": "-3 is never the stable charge. Its own record has further notes. HSE06's is not found, as too few points count."}, {"member": "Rh_Zr", "note": "-2 is never the stable charge. HSE06's is over 2.5. r²SCAN's rests on an extended curve.", "r²SCAN": 1.81}, {"member": "Pd_Zr", "note": "HISS's rests on an extended curve."}, {"member": "Ag_Zr", "note": "HSE06's is 0.9 to 1.5, by where the extension begins. r²SCAN's rests on an extended curve."}, {"member": "Re_Zr", "note": "-2 is never the stable charge. -3 is never the stable charge. Its own record has further notes. HSE06's is over 2.5."}, {"member": "Ir_Zr", "note": "-2 is never the stable charge. HSE06's is over 2.5. r²SCAN's rests on an extended curve."}, {"member": "Pt_Zr", "note": "-3 is never the stable charge. HSE06's rests on an extended curve."}]}]}